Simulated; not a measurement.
{"material": "amorphous SiO₂/largely crystalline HfO₂ with an oxide layer of 75% Sr and 25% Pr", "family": "dipole layers between amorphous silica and largely crystalline hafnia", "design": {"dopant": "Sr", "codopant": "Pr", "share": 25}, "added_cations_1e14_per_cm2": {"Pr": 1.81, "Sr": 5.44}, "method": "Learned potentials made this structure. NEP89 quenched the two films, and PET-MAD relaxed them, and then, with every mass set to 25 u, melted the middle of the stack at 5000 K, held it at 3200 K for 4.5 ps, cooled it to 1400 K in 9 ps and then to 100 K, and relaxed it. r²SCAN in our DFT code at 500 eV (PAW, Γ point, dipole correction) then relaxed it for up to 12 steps, towards 0.12 eV/Å. Atoms tagged 0 stayed where the potentials put them, and those tagged 2 moved as one body. The undoped stacks' and crystalline oxides' values were calculated beforehand in our DFT code, with the same PAW files. A threshold shift is the vacuum step of a blank, which is the same stack with a layer of HfO₂, less this stack's. The learned potential is poor for open 4f shells, so it melted La in place of Pr, and only the DFT relaxation tells the two apart. There Pr is trivalent, with its 4f electrons held in the core, so their levels are left out of the gap.", "check_against_measurements": "This method missed its check: for six elements, differences between mean shifts were 0.32 V off, where 0.25 was allowed and predicting no change gives 0.44. That supports a large change's direction, and not its size. The other quantities are unchecked. No measured shift was compared for Pr. Measured with Sr alone, in other stacks: the most negative of five caps of unknown dose (Kirsch et al., Applied Physics Letters, 2008), whose shifts were 0.25 to 0.6 V in size (Sivasubramani et al., VLSI Symposium 2007).", "limits": "There is no silicon channel, gate metal or fixed charge, and the layer was put at the interface by hand. The potentials have no explicit long-range electrostatics. PET-MAD's energies favour large dipoles more than r²SCAN's do, so it probably exaggerates differences between layers. The slab's free faces can set its gap. The melt's height is fixed by an assumed volume for each oxide, which the added thickness mostly repeats.", "note": "This is one small glass. Its step scatters from glass to glass by 0.6 to 1.2 V, depending on the layer, so only the mean of many is a prediction. A state's shares are as our DFT code divides it among the atoms, and another division would give other shares.", "caution": "Some of these results are doubtful; see the notes after them.", "zero_of_the_shifts": "The blank only adds HfO₂ to HfO₂, which should shift nothing, yet its vacuum step lies 0.26 ± 0.05 V from that of the stack with no layer, for an unknown cause. So the zero of these shifts is unsure by about that much, and those from the blank were mostly more negative than the measured ones.", "threshold_shift_of_all_cells_V": {"mean": -0.888, "standard_error": 0.077, "cells": 127, "mean_from_the_stack_with_no_layer": -0.621}, "r2SCAN": {"vacuum_step_hafnia_less_silica_eV": -0.964, "slab_gap_eV": 4.001, "highest_filled_state_shares": {"O": 0.95, "Si": 0.04, "Hf": 0.0, "Sr": 0.01, "Pr": 0.0}, "lowest_empty_state_shares": {"O": 0.41, "Si": 0.0, "Hf": 0.59, "Sr": 0.0, "Pr": 0.0}, "threshold_shift_V": -0.012, "largest_force_left_eV_per_angstrom": 0.512, "dopants": {"Pr": {"effective_coordination_number": 5.19, "oxygen_bond_angstrom": 2.415, "share_of_its_oxygens_on_Si": 0.6, "share_of_its_oxygens_on_Hf": 0.6}, "Sr": {"effective_coordination_number": 5.03, "oxygen_bond_angstrom": 2.528, "share_of_its_oxygens_on_Si": 0.54, "share_of_its_oxygens_on_Hf": 0.5}}, "Si_O_Si_bridges": 42, "oxygens_on_one_Si": 12, "O_O_bonds": 0}, "structure_from_the_learned_potentials": {"cell_angstrom": [10.5, 10.5, 29.0], "elements": "O O O O O O Si O Si Si Si O O O O O Si Si Si O O O O O O Si Si Si O O O Si O O O O Si O O O O Si O O O O Si Si O O Si Si O O Si O O O O O Si Si Si Si O O O Si O O O Si O O Hf O O Hf O Hf O O O Hf O Hf O O O O Hf O Hf Hf Hf Hf O O O O O O Hf O O O Hf O Hf O O O O Hf O O Hf Hf O O O Hf O O Hf O Hf O O O Hf Hf O O O Hf Hf O O O O Hf O O Sr Sr Pr Pr O Sr O Sr Sr O O O O O Sr O O", "tags": "10111001101101000101001001100010000101111001000010001111001111100101010121112212222122111221211121121122211112112222121221122112211122122111222111111111111111111", "positions_angstrom": [[7.872, 2.343, 10.078], [5.072, 6.774, 6.439], [5.593, 6.56, 10.04], [7.326, 4.698, 11.061], [5.81, 9.286, 14.226], [7.881, 7.636, 6.102], [1.552, 8.604, 6.444], [6.807, 8.61, 11.037], [4.277, 5.654, 9.754], [4.148, 9.952, 6.277], [7.917, 9.808, 11.112], [3.303, 6.608, 10.687], [2.979, 3.093, 6.346], [2.737, 2.324, 12.292], [3.766, 5.393, 8.169], [9.77, 1.144, 8.534], [4.413, 2.364, 6.578], [4.675, 10.448, 14.287], [8.202, 1.289, 8.938], [4.713, 4.288, 10.507], [1.189, 4.68, 7.928], [5.832, 3.13, 6.27], [1.369, 0.126, 12.152], [2.469, 7.542, 7.309], [9.342, 5.638, 5.381], [1.753, 6.644, 11.238], [2.936, 0.844, 11.858], [9.357, 4.074, 5.827], [6.7, 7.83, 8.293], [0.802, 9.751, 7.308], [1.004, 6.66, 9.814], [0.252, 5.694, 8.789], [4.373, 0.968, 5.73], [9.897, 6.681, 7.789], [2.63, 5.498, 5.846], [8.327, 6.846, 10.139], [3.447, 0.871, 8.731], [8.812, 2.585, 12.646], [0.666, 9.746, 9.802], [6.206, 2.777, 12.183], [1.673, 5.65, 12.449], [7.42, 2.819, 6.55], [1.883, 1.278, 8.548], [5.44, 5.242, 12.954], [0.444, 3.66, 5.74], [4.423, 2.023, 8.166], [1.805, 4.212, 6.471], [0.62, 0.262, 8.547], [7.377, 0.532, 12.009], [3.784, 10.035, 7.869], [9.432, 7.019, 6.248], [6.34, 7.835, 6.716], [3.892, 10.407, 12.834], [9.793, 4.809, 9.813], [6.89, 7.463, 9.833], [0.487, 1.981, 14.997], [8.34, 2.939, 5.141], [7.462, 1.465, 7.483], [3.514, 10.086, 15.419], [3.535, 0.556, 10.341], [5.862, 4.34, 11.724], [8.759, 5.471, 10.947], [7.642, 4.284, 17.026], [3.541, 6.37, 6.894], [8.438, 3.956, 7.226], [7.926, 10.308, 9.567], [2.795, 9.296, 5.572], [7.629, 2.139, 11.676], [5.598, 9.187, 6.152], [9.419, 9.422, 11.709], [0.24, 7.899, 5.705], [0.528, 9.466, 11.359], [7.773, 3.072, 21.84], [1.331, 4.547, 19.643], [0.632, 6.465, 20.026], [10.144, 6.432, 18.264], [7.773, 10.074, 21.841], [3.935, 1.319, 22.338], [5.336, 9.359, 17.589], [1.269, 6.568, 23.433], [7.817, 1.321, 23.798], [10.301, 6.57, 22.039], [10.3, 3.07, 22.041], [6.059, 3.018, 19.774], [2.564, 4.818, 23.809], [1.27, 3.068, 23.433], [1.428, 8.165, 19.448], [10.491, 10.266, 18.446], [9.164, 1.491, 20.245], [7.816, 4.82, 23.796], [6.524, 3.067, 23.427], [4.357, 8.4, 20.234], [9.187, 4.819, 22.325], [10.373, 3.037, 19.783], [2.95, 3.197, 19.407], [8.539, 0.968, 18.316], [0.123, 1.318, 23.853], [3.872, 4.832, 20.296], [5.334, 1.326, 14.803], [5.377, 1.317, 23.859], [9.369, 4.861, 20.263], [2.354, 3.044, 17.423], [1.27, 10.067, 23.433], [0.123, 4.819, 23.855], [2.523, 6.572, 21.851], [7.615, 5.822, 17.537], [0.577, 3.325, 16.347], [7.944, 9.49, 18.355], [6.052, 9.541, 19.427], [10.299, 10.068, 22.042], [9.455, 8.465, 15.904], [2.909, 10.176, 18.187], [5.048, 10.068, 22.046], [6.524, 6.567, 23.426], [2.564, 1.322, 23.81], [5.376, 8.317, 23.858], [4.883, 6.487, 19.664], [9.187, 1.319, 22.326], [1.454, 1.768, 19.87], [2.522, 3.073, 21.85], [7.774, 6.572, 21.84], [8.102, 6.291, 19.447], [10.061, 2.441, 17.958], [2.564, 8.32, 23.807], [3.936, 8.318, 22.336], [9.376, 7.784, 20.182], [10.339, 8.375, 17.705], [5.377, 4.818, 23.858], [7.816, 8.32, 23.795], [4.001, 6.676, 17.923], [1.694, 10.23, 19.617], [3.492, 8.379, 16.828], [0.122, 8.317, 23.855], [5.048, 3.068, 22.046], [6.46, 5.059, 19.946], [6.524, 10.067, 23.428], [9.187, 8.318, 22.325], [6.597, 1.033, 19.234], [7.965, 0.818, 16.349], [6.605, 7.614, 19.495], [5.048, 6.567, 22.044], [3.935, 4.818, 22.337], [2.522, 10.074, 21.851], [4.177, 1.695, 20.202], [4.422, 1.29, 17.13], [0.148, 6.516, 14.255], [7.254, 9.088, 16.091], [7.46, 2.413, 14.685], [7.597, 3.193, 18.31], [0.732, 3.422, 12.833], [1.487, 8.337, 16.58], [4.681, 7.463, 12.916], [1.093, 10.273, 14.92], [4.78, 3.38, 18.363], [8.972, 3.973, 16.091], [3.917, 7.288, 15.27], [6.379, 3.943, 16.05], [1.334, 4.761, 15.265], [3.938, 4.952, 15.981], [9.432, 5.67, 12.368], [1.287, 8.116, 11.894]]}, "structure_after_r2SCAN": {"cell_angstrom": [10.5, 10.5, 29.0], "elements": "O O O O O O Si O Si Si Si O O O O O Si Si Si O O O O O O Si Si Si O O O Si O O O O Si O O O O Si O O O O Si Si O O Si Si O O Si O O O O O Si Si Si Si O O O Si O O O Si O O Hf O O Hf O Hf O O O Hf O Hf O O O O Hf O Hf Hf Hf Hf O O O O O O Hf O O O Hf O Hf O O O O Hf O O Hf Hf O O O Hf O O Hf O Hf O O O Hf Hf O O O Hf Hf O O O O Hf O O Sr Sr Pr Pr O Sr O Sr Sr O O O O O Sr O O", "tags": "10111001101101000101001001100010000101111001000010001111001111100101010121112212222122111221211121121122211112112222121221122112211122122111222111111111111111111", "positions_angstrom": [[7.804, 2.361, 10.025], [5.072, 6.774, 6.439], [5.566, 6.624, 10.089], [7.275, 4.693, 11.007], [6.012, 9.231, 14.014], [7.881, 7.636, 6.102], [1.552, 8.604, 6.444], [6.872, 8.604, 11.034], [4.279, 5.675, 9.735], [4.148, 9.952, 6.277], [7.956, 9.828, 11.116], [3.272, 6.601, 10.64], [2.979, 3.093, 6.346], [2.863, 2.238, 12.395], [3.766, 5.393, 8.169], [9.77, 1.144, 8.534], [4.413, 2.364, 6.578], [4.814, 10.32, 14.106], [8.202, 1.289, 8.938], [4.71, 4.275, 10.408], [1.189, 4.68, 7.928], [5.832, 3.13, 6.27], [1.465, 0.1, 12.13], [2.469, 7.542, 7.309], [9.342, 5.638, 5.381], [1.728, 6.631, 11.213], [3.041, 0.786, 11.857], [9.357, 4.074, 5.827], [6.7, 7.83, 8.293], [0.802, 9.751, 7.308], [0.98, 6.686, 9.788], [0.252, 5.694, 8.789], [4.373, 0.968, 5.73], [9.897, 6.681, 7.789], [2.63, 5.498, 5.846], [8.321, 6.802, 10.084], [3.447, 0.871, 8.731], [8.786, 2.599, 12.545], [0.678, 9.755, 9.802], [6.147, 2.762, 12.116], [1.64, 5.56, 12.346], [7.42, 2.819, 6.55], [1.883, 1.278, 8.548], [5.302, 5.233, 12.834], [0.444, 3.66, 5.74], [4.423, 2.023, 8.166], [1.805, 4.212, 6.471], [0.62, 0.262, 8.547], [7.362, 0.554, 11.976], [3.784, 10.035, 7.869], [9.432, 7.019, 6.248], [6.34, 7.835, 6.716], [4.07, 10.262, 12.627], [9.793, 4.782, 9.788], [6.904, 7.464, 9.824], [0.184, 1.788, 14.729], [8.34, 2.939, 5.141], [7.462, 1.465, 7.483], [3.6, 9.824, 15.117], [3.564, 0.571, 10.31], [5.816, 4.307, 11.654], [8.731, 5.432, 10.904], [7.565, 4.224, 16.633], [3.541, 6.37, 6.894], [8.438, 3.956, 7.226], [7.945, 10.305, 9.562], [2.795, 9.296, 5.572], [7.578, 2.166, 11.622], [5.598, 9.187, 6.152], [9.458, 9.473, 11.712], [0.24, 7.899, 5.705], [0.571, 9.468, 11.363], [7.596, 2.7, 21.442], [1.154, 4.132, 19.225], [0.513, 6.053, 19.667], [10.056, 6.037, 17.892], [7.595, 9.701, 21.443], [3.757, 0.946, 21.94], [5.181, 9.028, 17.38], [1.092, 6.196, 23.035], [7.64, 0.948, 23.4], [10.124, 6.198, 21.641], [10.123, 2.697, 21.643], [6.082, 2.757, 19.352], [2.387, 4.446, 23.411], [1.092, 2.696, 23.035], [1.313, 7.77, 19.063], [10.376, 9.832, 18.054], [8.97, 1.129, 19.867], [7.639, 4.448, 23.398], [6.346, 2.695, 23.029], [4.095, 8.076, 19.855], [9.009, 4.447, 21.927], [10.162, 2.664, 19.362], [2.796, 2.768, 19.086], [8.479, 0.389, 17.981], [-0.054, 0.946, 23.456], [3.673, 4.488, 19.91], [5.36, 1.228, 14.648], [5.2, 0.945, 23.461], [9.2, 4.532, 19.876], [2.165, 2.469, 17.149], [1.092, 9.695, 23.036], [-0.055, 4.447, 23.457], [2.346, 6.199, 21.454], [7.421, 5.785, 17.125], [0.494, 3.078, 16.103], [7.747, 9.032, 18.17], [5.891, 9.245, 19.231], [10.122, 9.696, 21.644], [9.314, 8.035, 15.658], [2.65, 9.818, 17.655], [4.87, 9.696, 21.648], [6.346, 6.195, 23.029], [2.387, 0.949, 23.412], [5.199, 7.945, 23.46], [4.687, 6.148, 19.315], [9.01, 0.946, 21.928], [1.213, 1.359, 19.522], [2.344, 2.7, 21.452], [7.597, 6.2, 21.442], [7.936, 6.034, 19.116], [9.85, 2.023, 17.557], [2.387, 7.948, 23.409], [3.759, 7.946, 21.938], [9.261, 7.422, 19.817], [10.394, 7.926, 17.318], [5.199, 4.446, 23.46], [7.638, 7.947, 23.397], [3.856, 6.342, 17.571], [1.625, 9.867, 19.24], [3.482, 8.035, 16.532], [-0.055, 7.945, 23.457], [4.87, 2.696, 21.648], [6.298, 4.784, 19.574], [6.346, 9.695, 23.03], [9.01, 7.946, 21.927], [6.502, 0.732, 18.822], [7.886, 0.251, 16.068], [6.399, 7.307, 19.323], [4.871, 6.195, 21.646], [3.757, 4.446, 21.939], [2.344, 9.702, 21.453], [3.894, 1.127, 19.823], [4.378, 0.936, 16.904], [0.096, 6.311, 14.236], [7.06, 8.394, 15.958], [7.647, 2.017, 14.617], [7.479, 3.164, 17.924], [0.737, 3.296, 12.691], [1.473, 7.852, 16.075], [4.788, 7.584, 12.626], [1.177, 10.194, 15.0], [4.647, 2.98, 18.1], [8.987, 3.922, 15.849], [4.37, 7.14, 15.019], [6.419, 3.796, 15.578], [1.358, 4.421, 14.976], [4.116, 4.704, 15.04], [9.363, 5.66, 12.326], [1.277, 8.091, 11.878]]}, "notes_on_the_results": {"known_limit": "Where our DFT code holds a lanthanide's 4f shell in the core, it uses pslibrary's PAW files with an added f projector. That projector was set by agreement with VASP, so a repeat in VASP isn't wholly independent. "}, "run_times": ["melt and quench of 2 cells with the learned potential PET-MAD, 64 runs (161 atoms): 2,069 to 5,123 s each on 4 vCPUs (AMD EPYC, Intel Xeon).", "r²SCAN relaxation in our DFT code, 127 runs (161 atoms): 134 to 1,292 s each on 16 vCPUs (AMD EPYC, Intel Xeon).", "HSE06 single point in our DFT code, 4 runs (161 atoms): 418 to 782 s each on 16 vCPUs (AMD EPYC, Intel Xeon)."]}